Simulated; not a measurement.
{"formula": "Sr2PdCu4Si3", "space_group": "P-4m2", "property": "plasma frequency and Fermi velocity", "method": {"name": "r²SCAN", "program": "The DFT code and BoltzTraP2 26.3.1", "known_error": "In our tests on 28 metals, its plasma frequencies missed the measured ones by 13% in the median and were mostly too high, most of all in the magnets Fe and FeSn, at 1.7 and 2.6 times the measured."}, "notes": ["BoltzTraP2 interpolated the bands from 720 irreducible k-points. The sums over the Fermi surface are at 300 K, without spin–orbit coupling. The plasma frequency is Drude's, unscreened. All electrons are taken to have one mean free path λ, which isn't calculated. Correlations that make electrons heavier are left out."], "values": {"plasma_frequency_eV": 4.7, "rms_fermi_velocity_1e5_m_per_s": 6.04, "resistivity_times_mean_free_path_1e-16_ohm_m2": 14.0, "lowest_plasma_frequency_eV": 2.67, "highest_plasma_frequency_eV": 5.44, "resistivity_times_mean_free_path_along_best_axis_1e-16_ohm_m2": 10.6, "resistivity_times_mean_free_path_along_worst_axis_1e-16_ohm_m2": 38.5}, "structure": {"cell": {"a": 4.167, "c": 10.082}, "sites": [["Sr", "2g", 0, 0.5, 0.2509], ["Pd", "1a", 0, 0, 0], ["Cu", "1c", 0.5, 0.5, 0.5], ["Cu", "1d", 0, 0, 0.5], ["Cu", "2g", 0, 0.5, 0.8619], ["Si", "1b", 0.5, 0.5, 0], ["Si", "2g", 0, 0.5, 0.6213]], "relaxed_in": "r²SCAN", "starting_structure": "a calculated one from the Alexandria database"}, "ground_state": {"method": "r²SCAN", "program": "dft", "energy_above_hull_meV_per_atom": 114, "magnetic_order": "none"}, "notes_on_the_results": {"notes": ["The plasma frequency is 5.44 eV in the ab plane and 2.67 along c, with a root mean square of 4.70. On their own k-mesh, these sums have 0.40 states per eV and atom at the Fermi level.", "The resistivity times λ is 10.6 × 10⁻¹⁶ Ω m² in the ab plane and 38.5 along c, with a harmonic mean of 14.0."]}, "run_times": {"this_property": ["r²SCAN single point with band energies (10 atoms, 256 k-points, bands at 50 k-points): 58 s on 4 vCPUs (Intel Xeon).", "r²SCAN single point with band energies, 6 runs (10 atoms, 256 k-points): from 12 s (bands at 126 k-points) to 36 s (bands at 720 k-points) on 16 vCPUs, summing to 2.2 min.", "BoltzTraP2, band interpolation and Boltzmann transport, 4 runs (10 atoms, 7 bands): from 7 s (50 irreducible k-points) to 8 s (720 irreducible k-points) on 4 vCPUs (AMD EPYC), summing to 30 s.", "Together these used 41 vCPU-minutes."]}}